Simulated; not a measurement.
{"material": "amorphous B₄₄Si₃₄C₂₂ at 2.098 g/cm³", "nominal_atomic_percent": {"B": 44.0, "C": 22.0, "Si": 34.0}, "how_its_cells_were_made": "Learned potentials (NEPs) cooled 6 melts of about 100 atoms (starting temperature 3000 to 3200 K) at 6.5 to 110 K/ps, at the stated density. Of several coolings of each, the amorphous one of lowest energy was annealed by the learned potential PET-MAD. The amorphous ones were 1 from NEP89 and 4 from the NEP fitted to PBEsol. VASP, in r²SCAN+rVV10 without spin, then relaxed each glass's atoms at 0 K. Springs hindered gas molecules from forming while it was hot. The density is an input. So fast a quench leaves far more dangling bonds than a real film has, and the composition may really crystallise or unmix.", "caution": "Some of these results are doubtful; see the notes after them.", "remarks": ["Some of these results are doubtful; see the notes after them."], "cell": "Number 2 of 5. One cell's values scatter about the glass's.", "atoms_in_the_cell": {"B": 44, "C": 22, "Si": 34}, "structure": {"method": "A learned potential's quench, last relaxed in r²SCAN+rVV10 by our DFT code.", "cubic_cell_side_angstrom": 11.029, "positions_angstrom": {"B": [[10.37, 6.61, 6.73], [3.35, 4.03, 7.96], [9.39, 7.64, 3.99], [9.34, 3.41, 8.95], [3.38, 8.06, 4.94], [2.37, 4.1, 4.56], [0.18, 4.98, 6.97], [10.38, 5.85, 1.71], [1.14, 5.29, 4.2], [9.66, 2.46, 5.09], [0.44, 2.92, 9.54], [10.28, 9.07, 4.75], [8.01, 7.36, 1.12], [0.27, 5.91, 5.52], [8.89, 4.04, 10.55], [10.02, 2.6, 10.63], [6.98, 3.28, 7.07], [0.45, 3.59, 0.23], [3.73, 4.19, 9.55], [5.42, 7.4, 3.58], [9.84, 3.75, 0.94], [9.79, 5.17, 9.46], [4.78, 2.14, 7.26], [9.56, 3.85, 4.13], [10.13, 4.05, 2.59], [7.42, 8.47, 2.21], [2.16, 4.67, 2.89], [10.73, 7.49, 5.28], [6.38, 4.89, 7.3], [9.17, 2.04, 6.7], [0.5, 5.12, 2.65], [1.97, 2.88, 3.27], [9.34, 7.1, 2.34], [1.62, 1.64, 9.03], [3.92, 5.53, 10.78], [10.83, 4.21, 8.42], [1.02, 3.6, 1.95], [9.67, 6.95, 0.66], [3.2, 4.29, 6.11], [0.54, 4.75, 9.87], [8.94, 8.24, 10.84], [0.92, 8.75, 4.56], [10.26, 5.2, 0.07], [1.34, 4.57, 5.8]], "C": [[7.99, 9.13, 0.86], [5.99, 2.19, 6.29], [4.42, 7.32, 7.71], [5.73, 0.07, 1.35], [4.9, 10.18, 6.53], [8.97, 8.52, 9.24], [3.45, 2.92, 6.94], [5.92, 9.35, 9.42], [2.37, 9.07, 5.0], [7.54, 10.89, 7.52], [5.13, 6.46, 2.41], [6.93, 0.56, 4.27], [8.24, 2.69, 7.89], [4.64, 7.28, 5.0], [6.49, 8.7, 3.43], [4.24, 0.42, 4.07], [2.91, 9.65, 8.82], [5.35, 6.3, 10.44], [7.54, 0.73, 10.4], [9.22, 10.13, 5.27], [7.16, 8.1, 6.58], [5.0, 1.31, 8.61]], "Si": [[7.73, 6.28, 6.77], [4.29, 1.27, 0.85], [10.2, 10.09, 9.02], [5.69, 4.77, 9.29], [8.84, 0.59, 4.11], [9.42, 0.67, 10.72], [7.46, 9.17, 8.19], [7.02, 4.03, 0.24], [2.77, 7.88, 8.37], [7.09, 1.26, 8.69], [5.58, 1.91, 4.44], [4.6, 10.45, 8.4], [2.24, 5.79, 9.69], [1.46, 10.7, 9.1], [9.49, 6.85, 8.47], [3.58, 2.1, 9.71], [2.12, 1.55, 6.84], [3.54, 1.74, 2.95], [7.91, 8.74, 4.9], [3.33, 10.68, 5.54], [5.3, 8.36, 6.41], [4.62, 5.8, 6.47], [10.86, 8.75, 2.76], [5.2, 7.68, 9.34], [9.17, 5.77, 4.91], [6.68, 10.19, 10.99], [5.78, 10.55, 3.22], [0.73, 2.57, 5.1], [9.38, 10.44, 1.78], [9.32, 0.01, 6.95], [6.39, 0.28, 6.12], [3.71, 5.53, 1.82], [6.66, 1.71, 0.71], [6.32, 6.23, 1.01]]}}, "density": {"method": "It's an input.", "g_per_cm3": 2.1}, "pressure": {"method": "The static pressure at that density, in r²SCAN+rVV10 by our DFT code.", "known_error": "It was within 1.5 GPa of VASP's in 19 films. It depends on the quench, and isn't a prediction of a deposited film's stress.", "gpa": -7.4}, "thermal_conductivity": {"method": "Calculated by the harmonic theory of Allen and Feldman, in r²SCAN+rVV10 without spin, by our plane-wave PAW DFT code. That relaxed the cell's atoms again at its volume, to 0.003 eV/Å, and found its force constants by perturbation theory, at 500 eV and the k-point (¼, ¼, ¼). They were interpolated to 4×4×4 wavevectors. The long-ranged forces of the Born charges are left out in this cell, where the filled and empty levels at that k-point, which may be a defect's, lie within 0.5 eV, and the levels there are smeared by 0.05 eV. A mode's diffusivity sums its couplings to the others by the heat flux, and we gave that sum's delta function a Gaussian's standard deviation of 1.6 meV, which is four spacings of the lower half of the modes. The modes have Bose–Einstein statistics, and the structure is frozen at every temperature. Anharmonicity, the long free paths of sound waves, any electrons' heat and a film's interfaces are left out.", "known_error": "It failed its check, and can read far too low. For 17 films of silicon nitride, silicon and carbon at room temperature, it gave a median 0.7 of the measured value, and 0.4 to 1.0 for eight in ten. It told them apart no better than one constant does. Hydrogenated silicon came out at a third of the measured value, and a bulk diamond-like carbon at under a tenth. Three carbon films read 0.8 to 1.5 at room temperature, and 0.4 to 0.9 at 100 K.", "cautions": ["Some of these results are doubtful; see the notes after them."], "at_300_k_w_per_m_k": 0.922, "along_x_y_and_z_at_300_k_w_per_m_k": [0.831, 0.884, 1.05], "by_temperature_w_per_m_k": {"100 K": 0.398, "150 K": 0.607, "200 K": 0.753, "250 K": 0.853, "300 K": 0.922, "400 K": 1.01, "500 K": 1.05, "600 K": 1.08}, "notes_on_the_results": {"cautions": ["In this cell, halving or doubling the Gaussian changes the value at 100 K by 16%."]}}, "notes_on_the_results": {"caution": ["Some or all of this glass's cells have partly unmixed, into domains about as wide as a cell. So the values can depend on the cell's size, and needn't be a uniform glass's."], "remarks": ["1 of the 6 melts ended with crystallites or stacked layers, and is left out.", "The cells that count have small voids, as 2% of their volume lies over 2.5 Å from any atom."]}, "run_times": ["r²SCAN+rVV10 relaxation, perturbation theory and Allen–Feldman sums in our DFT code (100 atoms): 502 s on 16 vCPUs (AMD EPYC)."]}